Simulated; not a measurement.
{"formula": "PuMnRuSi2", "space_group": "I-4m2", "property": "magnetic ground state among collinear orders", "method": {"name": "r²SCAN", "program": "dft", "known_error": "On compounds of Ce, Yb and the actinides in our tests, it told rightly whether a magnet has a net moment or is an antiferromagnet in 29 of 41, and gave moments to 30 of 43 that have no magnetic order."}, "notes": ["The moments are spins alone, and a site's is that within a sphere whose radius is about 0.4 of its atom's shortest bond.", "The values with spin–orbit coupling rest on a further run, with no atom moved and the spins started along c. All the others leave it out. A small change in an actinide's spin doesn't show that the coupling matters little.", "A partly filled 5f shell has several states in r²SCAN, and a calculation can end in one that is up to 0.1 eV per atom above the lowest, with another gap and another ranking of the magnetic orders. In our tests, r²SCAN's volumes for metals with moments on plutonium ran from 6% too small to 10% too large.", "The moments on plutonium are the spins alone, without the orbital moment, which opposes the spin and is usually as large or larger. The real moments on plutonium, and their order, may be quite different, and in many such metals they vanish. With five 5f electrons plutonium's real moment is about 1 μB at most, and with six it is zero, so a larger spin here doesn't mean a larger real moment.", "The fillings of the 5f orbitals in these states weren't compared, so some of the difference between them may not be a coupling of the spins.", "Plain r²SCAN's moments in the antiferromagnetic metals that we tested were about right where the measured ones are large, but 1 to 2 μB too high where those are about 2 μB or less. Plain r²SCAN also gives moments, small or large, to many metals that have no magnetic order.", "DFT can miss strong correlation in the 5f bands of plutonium, so the real states at the Fermi level may be quite different."], "caution": "Some of these results are doubtful; see the notes after them.", "structure": {"cell": {"a": 3.97, "c": 10.531}, "sites": [["Pu", "2a", 0, 0, 0], ["Mn", "2c", 0, 0.5, 0.25], ["Ru", "2d", 0, 0.5, 0.75], ["Si", "4e", 0, 0, 0.3817]], "relaxed_in": "r²SCAN", "starting_structure": "a calculated one from the Alexandria database"}, "values": {"magnetic_order": "antiferromagnetic", "kind_of_order_is_decided_in_this_method": true, "net_moment_μB_per_formula_unit": 0.0, "site_moments_μB": {"Pu": [4.84, -4.84], "Mn": [3.14, -3.14], "Si": [0.09, -0.09, 0.03, -0.03]}, "with_spin_orbit": {"sizes_of_spin_moments_μB": {"Pu": 4.56, "Mn": 3.13}}, "without_it_on_the_same_k_points": {"sizes_of_spin_moments_μB": {"Pu": 4.84, "Mn": 3.14}}, "list_of_orders_from_another_structure_or_filling": [{"order": "spins opposed in half of the Mn–Pu pairs at 3.27 Å, all of the Pu–Pu pairs at 3.99 Å and none of the Mn–Mn pairs at 3.99 Å", "energy_meV_per_magnetic_atom": -46}, {"order": "the ground state's order (spins opposed in half of the Mn–Pu pairs at 3.27 Å, none of the Pu–Pu pairs at 3.99 Å and none of the Mn–Mn pairs at 3.99 Å)", "energy_meV_per_magnetic_atom": -31}, {"order": "Mn opposed to Pu (spins opposed in all of the Mn–Pu pairs at 3.27 Å, none of the Pu–Pu pairs at 3.99 Å and none of the Mn–Mn pairs at 3.99 Å)", "energy_meV_per_magnetic_atom": -5.4}, {"order": "parallel spins", "energy_meV_per_magnetic_atom": 0}]}, "ground_state": {"method": "r²SCAN", "program": "dft", "energy_above_hull_meV_per_atom": 0}, "notes_on_the_results": {"notes": ["By their coarse meshes of k-points, the list's energies can be several meV off.", "The runs in the list of orders had another structure, spin state or filling of the orbitals than the ground state, so their energies don't measure the coupling of its spins.", "Spins are opposed in half of the Mn–Pu pairs at 3.30 Å and in none of the Mn–Mn pairs at 3.97 Å. The spins form alternating (100) layers, 2.0 Å apart.", "This is the lowest state found from eight collinear starts. The list's distances and energies, per Pu or Mn atom, are from rougher runs with fewer k-points, on the structure to which parallel spins first relaxed. With the two compared states relaxed and with the full k-points, this state lies 32 meV per Pu or Mn atom below parallel spins. The order that is lowest in the list ends 9.4 meV per Pu or Mn atom above this one. The list leaves out further states, from −4.8 up.", "Parallel spins gain 24 meV per Pu or Mn atom by a distortion that changes the crystal's symmetry, to which an opposed order led, and the comparison allows for that. Much of that gain may come from another filling of the f orbitals, and not from the atoms' moves.", "In its magnetic order, a distortion strains the crystal by up to 2.5% and shifts atoms by up to 0.05 Å, which is averaged out in the structure that is given.", "Spin–orbit coupling takes the ground state's density of states at the Fermi level from 0.64 to 1.06 per eV per atom. So large a change may come from a sharp peak, and is then unreliable."]}}